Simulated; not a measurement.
{"formula": "C14H14Cl4O", "space_group": "P-1", "property": "effective masses", "method": {"name": "r²SCAN+rVV10 without spin–orbit coupling or phonons, as the bare bands' conductivity masses, averaged over each edge's carriers at 300 K", "program": "The DFT code and BoltzTraP2 26.3.1"}, "notes": ["A carrier's mass is the harmonic mean over directions.", "The distance to the next band is the least at one k-point, among the states within 0.1 eV of the edge.", "A density-of-states mass gives the effective density of states at 300 K, and can lie under the conductivity mass where a band isn't parabolic.", "Values are capped at 50 mₑ. A heavier mass is only rough, and the interpolation's noise can make it far too light.", "Coordinates of k are in the reciprocal axes of the conventional cell.", "The remaining notes are on the crystal's structure and ground state.", "In a crystal of molecules, the gap in r²SCAN+rVV10 was typically 35 to 45% narrower than by G₀W₀ in our tests."], "values": {"electron_mass_mₑ": 5.8, "electron_masses_by_direction_mₑ": {"at 13° from a": 2.9, "at 15° from the normal to the ac plane": 7.6, "at 7° from the normal to the ab plane": 26}, "electron_density_of_states_mass_mₑ": 4.8, "effective_density_of_conduction_states_at_300_K_per_cm3": 2.7e+20, "conduction_bottom_at": "zone-boundary point k = (0.5, 0.5, 0)", "distance_to_the_next_conduction_band_eV": 0.0, "hole_mass_mₑ": 12, "hole_masses_by_direction_mₑ": {"at 4° from c": 5.1, "at 3° from the normal to the bc plane": 27, "along b": "over 50"}, "hole_density_of_states_mass_mₑ": 8.4, "effective_density_of_valence_states_at_300_K_per_cm3": 6.1e+20, "valence_top_at": "Γ", "distance_to_the_next_valence_band_eV": 0.12}, "structure": {"cell": {"a": 6.428, "b": 8.648, "c": 11.657, "alpha": 89.19, "beta": 85.07, "gamma": 89.35}, "sites": [["C", "2i", 0.0166, 0.4829, 0.1987], ["C", "2i", 0.0463, 0.1779, 0.2287], ["C", "2i", 0.0588, 0.4477, 0.3223], ["C", "2i", 0.0768, 0.2658, 0.3424], ["C", "2i", 0.2152, 0.4698, 0.1203], ["C", "2i", 0.2589, 0.1786, 0.1569], ["C", "2i", 0.282, 0.5098, 0.3344], ["C", "2i", 0.3092, 0.2375, 0.3676], ["C", "2i", 0.3251, 0.6254, 0.134], ["C", "2i", 0.3314, 0.6563, 0.2635], ["C", "2i", 0.3556, 0.3398, 0.1636], ["C", "2i", 0.3947, 0.0778, 0.3361], ["C", "2i", 0.407, 0.0605, 0.2047], ["C", "2i", 0.408, 0.3684, 0.2921], ["H", "2i", 0.0636, 0.5021, 0.6188], ["H", "2i", 0.0733, 0.7641, 0.8174], ["H", "2i", 0.1823, 0.4521, 0.0312], ["H", "2i", 0.2179, 0.7458, 0.292], ["H", "2i", 0.2428, 0.718, 0.0911], ["H", "2i", 0.3033, 0.5308, 0.4245], ["H", "2i", 0.294, -0.0094, 0.3798], ["H", "2i", 0.3668, 0.9441, 0.1811], ["H", "2i", 0.4242, 0.6225, 0.702], ["H", "2i", 0.4357, 0.9171, 0.8347], ["H", "2i", 0.4853, 0.6975, 0.2808], ["H", "2i", 0.4833, 0.6167, 0.0919], ["H", "2i", 0.4511, 0.936, 0.6327], ["H", "2i", 0.5018, 0.3389, 0.1083], ["O", "2i", 0.1516, 0.4742, 0.831], ["Cl", "2i", 0.0495, 0.0155, 0.751], ["Cl", "2i", 0.1122, 0.7926, 0.5456], ["Cl", "2i", 0.2203, 0.1346, 0.0096], ["Cl", "2i", 0.3447, 0.2669, 0.5178]], "relaxed_in": "r²SCAN+rVV10", "starting_structure": "a measured one from the Crystallography Open Database"}, "ground_state": {"method": "r²SCAN+rVV10", "program": "dft", "energy_above_hull_meV_per_atom": 161, "magnetic_order": "none"}, "notes_on_the_results": {"notes": ["Holes, whose edge lies at Γ: 5.06 mₑ at 4° from c, 26.7 at 3° from the normal to the bc plane and 170 along b, with a harmonic mean of 12.5. Their density-of-states mass, with all bands and valleys, is 8.37 mₑ. At the edge's own wavevector, the next band lies 0.25 eV lower. Among the states within 0.1 eV of the edge, that vertical distance falls to about 0.12 eV."], "on_the_method": {"known_error": "We have no test on crystals of molecules or on bands as narrow as its electrons' and holes', whose masses depend strongly on the functional, and whose real carriers often hop as small polarons."}}, "run_times": {"this_property": ["r²SCAN+rVV10 single point with band energies, 4 runs (66 atoms, 18 k-points): from 43 s (bands at 46 k-points) to 2.3 min (bands at 320 k-points) on 16 vCPUs (Intel Xeon), summing to 6.5 min.", "BoltzTraP2, band interpolation and Boltzmann transport (66 atoms, 4 bands, 305 irreducible k-points): 4 s on 4 vCPUs (AMD EPYC).", "Together these used 1.7 vCPU-hours."]}}